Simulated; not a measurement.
{"material": "amorphous SiO₂/largely crystalline HfO₂ with an oxide layer of 50% Po and 50% Zr", "family": "dipole layers between amorphous silica and largely crystalline hafnia", "design": {"dopant": "Zr", "codopant": "Po", "share": 50}, "added_cations_1e14_per_cm2": {"Po": 3.63, "Zr": 3.63}, "method": "Learned potentials made this structure. NEP89 quenched the two films, and PET-MAD relaxed them, and then, with every mass set to 25 u, melted the middle of the stack at 5000 K, held it at 3200 K for 4.5 ps, cooled it to 1400 K in 9 ps and then to 100 K, and relaxed it. r²SCAN at 500 eV (PAW, Γ point, dipole correction) then relaxed it for up to 12 steps, towards 0.12 eV/Å. Atoms tagged 0 stayed where the potentials put them, and those tagged 2 moved as one body. The undoped stacks' and crystalline oxides' values were calculated beforehand in the DFT code, with the same PAW files. A threshold shift is the vacuum step of a blank, which is the same stack with a layer of HfO₂, less this stack's.", "check_against_measurements": "This method missed its check: for six elements, differences between mean shifts were 0.32 V off, where 0.25 was allowed and predicting no change gives 0.44. That supports a large change's direction, and not its size. The other quantities are unchecked. No measured shift was compared for Po. No measured shift was compared for Zr.", "limits": "There is no silicon channel, gate metal or fixed charge, and the layer was put at the interface by hand. The potentials have no explicit long-range electrostatics. PET-MAD's energies favour large dipoles more than r²SCAN's do, so it probably exaggerates differences between layers. The slab's free faces can set its gap. The melt's height is fixed by an assumed volume for each oxide, which the added thickness mostly repeats.", "note": "This is one small glass. Its step scatters from glass to glass by 0.6 to 1.2 V, depending on the layer, so only the mean of many is a prediction. A state's shares are as the DFT code divides it among the atoms, and another division would give other shares.", "zero_of_the_shifts": "The blank only adds HfO₂ to HfO₂, which should shift nothing, yet its vacuum step lies 0.26 ± 0.05 V from that of the stack with no layer, for an unknown cause. So the zero of these shifts is unsure by about that much, and those from the blank were mostly more negative than the measured ones.", "threshold_shift_of_all_cells_V": {"mean": -0.656, "standard_error": 0.065, "cells": 125, "mean_from_the_stack_with_no_layer": -0.385}, "r2SCAN": {"vacuum_step_hafnia_less_silica_eV": -0.628, "slab_gap_eV": 3.08, "highest_filled_state_shares": {"Si": 0.0, "O": 0.95, "Hf": 0.05, "Zr": 0.0, "Po": 0.0}, "lowest_empty_state_shares": {"Si": 0.01, "O": 0.46, "Hf": 0.02, "Zr": 0.06, "Po": 0.45}, "threshold_shift_V": -0.973, "largest_force_left_eV_per_angstrom": 0.12, "dopants": {"Po": {"effective_coordination_number": 3.19, "oxygen_bond_angstrom": 2.027, "share_of_its_oxygens_on_Si": 0.15, "share_of_its_oxygens_on_Hf": 0.62}, "Zr": {"effective_coordination_number": 5.55, "oxygen_bond_angstrom": 2.095, "share_of_its_oxygens_on_Si": 0.05, "share_of_its_oxygens_on_Hf": 0.82}}, "Si_O_Si_bridges": 44, "oxygens_on_one_Si": 8, "O_O_bonds": 0}, "structure_from_the_learned_potentials": {"cell_angstrom": [10.5, 10.5, 29.0], "elements": "Si Si Si Si O Si O O O O O O O O Si O Si O O O O Si Si O Si O Si Si O Si O Si O O Si O O Si Si O Si O O O Si O Si O O O O O O O O Si O O O Si O O O O O O Si O O O Si O O O O Hf Hf Hf O O Hf O Hf O Hf O O Hf O O Hf Hf O O Hf Hf O O Hf Hf O O O O Hf O O Hf O Hf O O Hf O O O O O O O Hf O O O O Hf Hf O O O O O Hf Hf O O O O O O O O Hf Hf O O Zr O O Po Zr O Po Po O O O O Zr O O O O Zr O O O Po", "tags": "101101010100101010011001100100000010100100011100110111110010110101011110122222222111122111122121111111221112212121212212111211212211122212122222111111111111111111111111", "positions_angstrom": [[3.635, 0.312, 11.389], [0.029, 0.477, 6.038], [5.313, 2.812, 12.029], [1.274, 1.014, 9.622], [0.359, 4.674, 5.399], [9.169, 2.405, 10.743], [9.82, 3.483, 7.421], [8.179, 1.291, 11.339], [0.684, 6.24, 7.608], [9.212, 9.442, 11.923], [0.181, 1.954, 5.386], [3.672, 9.9, 7.69], [1.039, 6.01, 10.021], [10.15, 7.222, 5.41], [4.698, 3.851, 9.337], [7.643, 7.976, 5.488], [10.248, 6.407, 8.976], [6.54, 6.491, 7.286], [8.519, 3.264, 5.118], [4.387, 10.202, 10.101], [9.727, 7.591, 9.943], [5.299, 6.483, 8.298], [2.772, 0.63, 7.089], [5.815, 8.565, 17.329], [8.104, 10.192, 11.087], [7.267, 3.893, 7.34], [9.726, 9.904, 8.559], [3.031, 4.56, 11.523], [4.418, 3.445, 7.789], [9.18, 8.419, 5.914], [9.658, 9.838, 5.238], [4.358, 3.107, 6.219], [4.987, 6.878, 5.207], [2.139, 1.494, 8.317], [0.202, 4.188, 12.791], [1.559, 10.446, 6.246], [3.377, 9.555, 12.376], [0.732, 6.16, 5.978], [6.57, 6.749, 5.697], [5.185, 7.979, 8.949], [3.713, 6.039, 5.87], [9.44, 8.628, 7.533], [3.912, 6.239, 7.474], [9.478, 7.964, 14.048], [3.955, 9.043, 9.054], [2.593, 8.195, 14.374], [8.556, 4.02, 8.295], [9.779, 0.637, 7.482], [5.571, 2.941, 10.403], [0.222, 3.413, 14.248], [2.232, 6.563, 5.477], [0.03, 1.949, 10.005], [5.442, 5.311, 9.388], [0.576, 0.087, 16.243], [8.328, 3.243, 9.663], [2.029, 7.108, 10.699], [7.074, 5.351, 5.047], [8.817, 5.601, 8.618], [1.309, 7.968, 11.94], [9.993, 3.36, 5.809], [3.155, 6.189, 11.454], [2.249, 0.973, 10.907], [3.708, 4.437, 5.522], [0.65, 10.024, 9.333], [3.584, 1.677, 6.13], [1.669, 4.012, 12.144], [7.146, 3.866, 5.716], [3.232, 3.965, 10.026], [2.721, 8.157, 9.665], [8.407, 10.064, 9.482], [2.015, 8.974, 13.121], [5.812, 2.971, 5.485], [4.158, 0.218, 16.355], [0.685, 6.64, 23.9], [7.688, 6.64, 23.893], [4.188, 0.021, 22.422], [5.937, 2.686, 23.523], [7.687, 0.023, 22.424], [5.937, 4.156, 22.13], [9.44, 6.684, 21.937], [9.436, 2.685, 23.53], [8.812, 1.439, 14.651], [0.864, 9.37, 17.846], [6.144, 5.79, 18.026], [7.618, 9.34, 18.16], [5.939, 6.684, 21.937], [9.438, 4.156, 22.139], [1.797, 3.898, 15.711], [4.744, 8.452, 19.759], [4.37, 5.504, 20.042], [2.496, 7.083, 16.023], [7.688, 5.271, 22.42], [7.683, 3.833, 23.95], [0.528, 5.449, 20.305], [0.688, 5.273, 22.426], [6.146, 7.047, 16.052], [2.76, 3.37, 19.085], [4.334, 6.2, 16.273], [9.501, 7.485, 12.043], [2.255, 1.557, 19.852], [7.49, 5.745, 15.36], [0.594, 7.845, 16.481], [2.434, 1.436, 21.94], [2.436, 9.409, 22.139], [9.453, 1.17, 19.811], [8.171, 7.97, 16.66], [9.346, 10.426, 18.221], [0.685, 0.023, 22.426], [5.939, 1.433, 21.94], [5.89, 6.872, 19.864], [2.434, 6.687, 21.942], [10.128, 5.661, 12.75], [4.187, 5.272, 22.421], [6.441, 2.811, 13.176], [4.189, 6.638, 23.896], [2.356, 0.249, 18.392], [9.436, 9.408, 22.134], [4.188, 3.831, 23.948], [3.78, 3.377, 16.392], [5.938, 9.405, 22.133], [6.138, 1.598, 19.789], [7.671, 0.213, 20.332], [7.607, 5.443, 20.261], [0.687, 1.39, 23.901], [5.613, 3.268, 18.739], [9.424, 6.66, 19.826], [2.437, 2.685, 23.526], [5.922, 8.03, 14.275], [7.686, 9.082, 23.95], [0.684, 9.083, 23.951], [10.477, 8.105, 19.122], [9.59, 3.282, 12.014], [0.848, 4.299, 18.681], [2.436, 7.935, 23.527], [4.188, 9.08, 23.95], [0.688, 3.833, 23.953], [1.574, 5.66, 14.926], [7.688, 1.39, 23.9], [0.44, 3.328, 16.934], [4.186, 1.389, 23.895], [2.437, 4.158, 22.137], [9.437, 1.436, 21.943], [5.938, 7.934, 23.523], [9.436, 7.934, 23.523], [4.505, 1.394, 12.216], [7.685, 7.949, 19.546], [4.239, 9.71, 18.307], [4.231, 0.736, 20.11], [6.618, 9.694, 11.582], [5.866, 7.904, 12.284], [4.176, 4.686, 18.18], [2.212, 5.297, 17.465], [8.061, 3.31, 14.553], [4.29, 1.761, 15.219], [0.689, 0.193, 20.347], [0.402, 2.591, 19.635], [8.012, 2.625, 19.425], [7.561, 6.927, 11.966], [0.334, 1.04, 14.678], [7.405, 3.2, 16.47], [6.161, 0.323, 18.281], [2.771, 8.422, 17.581], [9.388, 5.247, 18.261], [7.547, 4.235, 18.289], [1.027, 10.201, 13.385], [2.301, 2.023, 14.746], [4.28, 4.027, 12.428], [9.501, 6.746, 15.595]]}, "structure_after_r2SCAN": {"cell_angstrom": [10.5, 10.5, 29.0], "elements": "Si Si Si Si O Si O O O O O O O O Si O Si O O O O Si Si O Si O Si Si O Si O Si O O Si O O Si Si O Si O O O Si O Si O O O O O O O O Si O O O Si O O O O O O Si O O O Si O O O O Hf Hf Hf O O Hf O Hf O Hf O O Hf O O Hf Hf O O Hf Hf O O Hf Hf O O O O Hf O O Hf O Hf O O Hf O O O O O O O Hf O O O O Hf Hf O O O O O Hf Hf O O O O O O O O Hf Hf O O Zr O O Po Zr O Po Po O O O O Zr O O O O Zr O O O Po", "tags": "101101010100101010011001100100000010100100011100110111110010110101011110122222222111122111122121111111221112212121212212111211212211122212122222111111111111111111111111", "positions_angstrom": [[3.662, 0.312, 11.378], [0.029, 0.477, 6.038], [5.324, 2.823, 11.986], [1.281, 1.024, 9.626], [0.359, 4.674, 5.399], [9.195, 2.452, 10.728], [9.82, 3.483, 7.421], [8.263, 1.331, 11.394], [0.684, 6.24, 7.608], [9.289, 9.471, 11.877], [0.181, 1.954, 5.386], [3.672, 9.9, 7.69], [1.017, 6.026, 10.026], [10.15, 7.222, 5.41], [4.708, 3.858, 9.32], [7.643, 7.976, 5.488], [10.244, 6.422, 8.962], [6.54, 6.491, 7.286], [8.519, 3.264, 5.118], [4.421, 10.183, 10.1], [9.743, 7.645, 9.883], [5.299, 6.483, 8.298], [2.772, 0.63, 7.089], [5.796, 8.382, 17.185], [8.153, 10.24, 11.103], [7.267, 3.893, 7.34], [9.726, 9.904, 8.559], [3.051, 4.592, 11.48], [4.418, 3.445, 7.789], [9.18, 8.419, 5.914], [9.658, 9.838, 5.238], [4.358, 3.107, 6.219], [4.987, 6.878, 5.207], [2.139, 1.494, 8.317], [0.225, 4.247, 12.74], [1.559, 10.446, 6.246], [3.422, 9.557, 12.369], [0.732, 6.16, 5.978], [6.57, 6.749, 5.697], [5.187, 7.974, 8.956], [3.713, 6.039, 5.87], [9.44, 8.628, 7.533], [3.912, 6.239, 7.474], [9.37, 7.995, 13.991], [3.963, 9.046, 9.044], [2.598, 8.143, 14.308], [8.556, 4.02, 8.295], [9.779, 0.637, 7.482], [5.572, 2.926, 10.361], [0.243, 3.375, 14.117], [2.232, 6.563, 5.477], [0.071, 1.993, 10.021], [5.456, 5.316, 9.389], [0.564, -0.114, 16.134], [8.303, 3.189, 9.618], [2.031, 7.125, 10.668], [7.074, 5.351, 5.047], [8.817, 5.601, 8.618], [1.329, 7.989, 11.9], [9.993, 3.36, 5.809], [3.183, 6.221, 11.401], [2.281, 0.97, 10.889], [3.708, 4.437, 5.522], [0.649, 10.043, 9.333], [3.584, 1.677, 6.13], [1.673, 4.062, 12.062], [7.146, 3.866, 5.716], [3.239, 3.99, 9.988], [2.71, 8.171, 9.625], [8.415, 10.12, 9.486], [2.045, 8.98, 13.087], [5.812, 2.971, 5.485], [4.086, 0.013, 16.155], [0.634, 6.393, 23.691], [7.638, 6.392, 23.684], [4.137, -0.226, 22.214], [5.886, 2.438, 23.314], [7.637, -0.224, 22.215], [5.887, 3.909, 21.921], [9.389, 6.437, 21.728], [9.386, 2.438, 23.321], [8.855, 1.394, 14.54], [0.826, 9.194, 17.756], [6.107, 5.606, 17.846], [7.555, 9.171, 18.084], [5.888, 6.436, 21.728], [9.387, 3.909, 21.93], [1.875, 3.78, 15.52], [4.724, 8.284, 19.583], [4.316, 5.315, 19.858], [2.488, 6.952, 15.894], [7.637, 5.024, 22.211], [7.633, 3.586, 23.741], [0.473, 5.192, 20.082], [0.637, 5.026, 22.217], [6.146, 6.87, 15.919], [2.705, 3.186, 18.893], [4.316, 6.067, 16.116], [9.536, 7.523, 12.012], [2.21, 1.367, 19.658], [7.505, 5.582, 15.159], [0.57, 7.653, 16.366], [2.383, 1.189, 21.732], [2.386, 9.162, 21.93], [9.407, 0.951, 19.621], [8.14, 7.758, 16.583], [9.295, 10.214, 18.031], [0.635, -0.224, 22.217], [5.888, 1.186, 21.731], [5.838, 6.691, 19.684], [2.383, 6.44, 21.733], [10.168, 5.734, 12.809], [4.137, 5.024, 22.212], [6.457, 2.842, 13.117], [4.138, 6.391, 23.687], [2.325, 0.098, 18.186], [9.386, 9.16, 21.925], [4.138, 3.583, 23.74], [3.84, 3.22, 16.24], [5.888, 9.158, 21.924], [6.083, 1.399, 19.602], [7.613, -0.051, 20.093], [7.563, 5.185, 20.042], [0.636, 1.143, 23.692], [5.564, 3.089, 18.599], [9.376, 6.415, 19.628], [2.386, 2.438, 23.317], [5.95, 7.907, 14.144], [7.635, 8.834, 23.742], [0.634, 8.836, 23.742], [10.4, 7.88, 18.96], [9.565, 3.478, 11.89], [0.787, 4.066, 18.448], [2.385, 7.688, 23.318], [4.137, 8.833, 23.741], [0.637, 3.586, 23.744], [1.698, 5.531, 14.703], [7.637, 1.143, 23.691], [0.506, 3.045, 16.67], [4.136, 1.141, 23.686], [2.387, 3.91, 21.928], [9.386, 1.189, 21.734], [5.887, 7.686, 23.314], [9.386, 7.687, 23.314], [4.531, 1.399, 12.195], [7.64, 7.715, 19.416], [4.196, 9.548, 18.132], [4.184, 0.533, 19.895], [6.682, 9.733, 11.64], [5.932, 7.911, 12.175], [4.128, 4.499, 18.024], [2.16, 5.111, 17.262], [8.081, 3.259, 14.469], [4.331, 1.589, 15.11], [0.646, -0.047, 20.107], [0.344, 2.362, 19.393], [7.959, 2.393, 19.238], [7.604, 6.937, 11.835], [0.353, 1.0, 14.674], [7.295, 3.051, 16.293], [6.112, 0.177, 18.064], [2.733, 8.234, 17.486], [9.346, 5.021, 18.018], [7.485, 4.033, 18.155], [1.047, 10.191, 13.337], [2.372, 1.915, 14.562], [4.293, 4.042, 12.38], [9.474, 6.667, 15.438]]}, "run_times": ["melt and quench of 2 cells with the learned potential PET-MAD, 64 runs (168 atoms): 2,238 to 5,325 s each on 4 vCPUs (AMD EPYC, Intel Xeon).", "r²SCAN relaxation, 127 runs (168 atoms): 553 to 5,381 s each on 16 vCPUs (AMD EPYC, Intel Xeon).", "HSE06 single point, 4 runs (168 atoms): 785 to 1,457 s each on 16 vCPUs (AMD EPYC, Intel Xeon)."]}